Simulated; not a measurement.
{"formula": "CaZn2(PO4)2", "space_group": "P-1", "property": "Bader charges", "method": {"name": "r²SCAN, with Bader's analysis of the density", "program": "our DFT code", "known_error": "In our tests on over 100 crystals, our DFT code's and VASP's mean charges of an element differed by 0.01 e in the median, and by about 0.3 e at most, in perchlorates, where our DFT code's match a calculation with all the electrons."}, "notes": ["Sites are numbered by element in the order of the structure's list, and are given only where an element's atoms differ by 0.05 e or more.", "A Bader charge is not an oxidation state: in a salt it's usually smaller, and in an alloy it also counts how the atoms share the space.", "Our own script averages the atoms' charges, and gives any maximum of the density on a bond between two like atoms of a non-metal or metalloid to those atoms.", "The remaining notes are on the crystal's structure and ground state.", "The gap in r²SCAN is typically 20 to 30% too narrow, by our tests."], "structure": {"cell": {"a": 4.963, "b": 8.411, "c": 8.953, "alpha": 113.72, "beta": 102.32, "gamma": 94.3}, "sites": [["Ca", "2i", 0.2235, 0.232, 0.0553], ["Zn", "2i", 0.1629, 0.4212, 0.7155], ["Zn", "2i", 0.3792, 0.1098, 0.4134], ["P", "2i", 0.1102, 0.7802, 0.6932], ["P", "2i", 0.3146, 0.7071, 0.1785], ["O", "2i", -0.007, 0.6697, 0.1471], ["O", "2i", 0.0094, 0.3858, 0.2931], ["O", "2i", 0.0406, 0.9395, 0.83], ["O", "2i", 0.0585, 0.2258, 0.4792], ["O", "2i", 0.3796, 0.7539, 0.0425], ["O", "2i", 0.4244, 0.7877, 0.7026], ["O", "2i", 0.4354, 0.8674, 0.3556], ["O", "2i", 0.4367, 0.5496, 0.1949]], "relaxed_in": "r²SCAN", "starting_structure": "a calculated one from the Materials Project"}, "values": {"mean_charges_e": {"Ca": 1.69, "Zn": 1.4, "P": 3.87, "O": -1.53}, "charges_of_unlike_sites_e": {"O1": -1.53, "O2": -1.52, "O3": -1.57, "O4": -1.49, "O5": -1.57, "O6": -1.53, "O7": -1.5, "O8": -1.52}, "mean_basin_volumes_Å3": {"Ca": 12.1, "Zn": 10.6, "P": 2.8, "O": 15.5}}, "ground_state": {"method": "r²SCAN", "program": "our DFT code", "energy_above_hull_meV_per_atom": 0, "magnetic_order": "none"}, "run_times": {"this_property": ["Our DFT code, r²SCAN single point with Bader charges (26 atoms, 128 k-points): 28 s on 16 vCPUs (AMD EPYC)."]}}